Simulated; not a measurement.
{"formula": "YPdGa2", "space_group": "Cmcm", "property": "surface energy and work function", "of": {"face": "(1 1 0)", "termination": "Y, with Pd at 0.45 Å beneath it as cut"}, "method": {"name": "r²SCAN on a slab", "program": "dft", "known_error": "In our r²SCAN tests, work functions were 0.2 eV too low on average and up to 0.7 (37 faces of 16 crystals), and five elements' mean surface energies within 21% of measurement; compounds' are untested."}, "notes": ["The surface stress is rough: in our test on one face of a metal, it went from 0.8 to 1.9 N/m with the mesh and the thickness.", "The cut breaks 22.1 Y–Ga (3.01 to 3.36 Å), 11.0 Pd–Ga (2.66 Å) and 11.0 Y–Pd (2.93 to 3.06 Å) bonds per nm², for the two new faces together.", "The slab is bare and stoichiometric. A learned potential (PET-OMat) chose its cut and starting positions, from which r²SCAN relaxed it. A reconstruction may have been missed, and no other thickness was tried."], "structure": {"cell": {"a": 4.409, "b": 10.11, "c": 6.578}, "sites": [["Y", "4c", 0, 0.0888, 0.25], ["Pd", "4c", 0, 0.799, 0.25], ["Ga", "8f", 0, 0.3727, 0.0548]], "relaxed_in": "r²SCAN", "starting_structure": "a calculated one from the Materials Project", "slab": {"atoms": 24, "thickness_A": 12.1, "surface_cell": {"a": 5.51, "b": 6.58, "gamma": 90.0}}}, "values": {"surface_energy_J_per_m2": 1.5, "work_function_eV": 2.93, "tensile_surface_stress_averaged_over_directions_N_per_m": 1.2, "outer_atoms_move_out_from_slab_middle_A": {"Y": -0.23}}, "ground_state": {"method": "r²SCAN", "program": "dft", "energy_above_hull_meV_per_atom": 0, "magnetic_order": "none"}, "notes_on_the_results": {"notes": ["Another cut of this face gives 1.53 J/m²."]}, "run_times": {"this_property": ["The learned potential PET-OMat, first guess at the structure, which DFT may not use (8 atoms): 12 s on 4 vCPUs (AMD EPYC).", "The learned potential PET-OMat, screening and relaxations of candidate slabs, 3 runs (at most 112 atoms): from 29 s (1 face) to 2.3 min (13 faces) on 16 vCPUs, summing to 3.4 min.", "r²SCAN relaxation in a fixed cell, 5 runs (cell with vacuum): from 20 s (16 atoms, 81 k-points, 5 steps) to 34 s (24 atoms, 42 k-points, 5 steps) on 16 vCPUs (AMD EPYC), summing to 2.4 min.", "r²SCAN single point, 8 runs: from 12 s (8 atoms, 1,521 k-points) to 34 s (24 atoms, 90 k-points, cell with vacuum) on 16 vCPUs (AMD EPYC), summing to 3.1 min.", "Together these used 2.4 vCPU-hours.", "These runs were for 5 cuts of its faces together."]}}